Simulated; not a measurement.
{"formula": "BaEr2ZnO5", "space_group": "Pnma", "property": "the electronic and static permittivities, Born charges and optical vibrations at Γ", "method": {"name": "the dielectric response, starting from the crystal as relaxed in revPBE", "program": "our DFT code", "run_in": "revPBE", "as_run": ["Our DFT code calculated the response to a field and the vibrations at Γ by perturbation theory in revPBE, for the relaxed crystal."], "by_quantity": ["birefringence: revPBE, of the electrons alone, at long wavelengths; in size", "refractive index: revPBE, of the electrons alone, at long wavelengths"], "in_general": "Perturbation theory gives the electronic permittivity and, except in most magnets, the Born charges. Where it can't take the ground state's functional, another stands in. Harmonic vibrations give the ions' part. Against measurements, r²SCAN's electronic permittivity was typically 5% off (HSE06's 2%), at worst 31% high or 66% low, and the top frequency 3%. Across 120 crystals, r²SCAN's static permittivity was typically 4% off below 20, and 21% above. Our DFT code gives the electrons' response and force constants. A repeat uses VASP. Our own scripts take slopes where runs give only forces or Berry phases, impose symmetry and sum rules, find the modes, and apply Gonze and Lee's formulas.", "caveats": ["Our PAW files hold the 4f electrons of Er in the core, as those of a trivalent ion, so its 4f moments and levels are left out unless a method treats that shell by name."]}, "notes": ["Our DFT code calculated the response to a field and the vibrations at Γ by perturbation theory in revPBE, for the relaxed crystal."], "values": {"electronic_permittivity": 4.48, "static_permittivity": 24.3, "refractive_index": 2.117, "birefringence": 0.021, "lowest_optical_vibration_at_Γ_in_cm⁻¹": 45, "highest_vibration_at_Γ_without_the_longitudinal_shift_in_cm⁻¹": 569, "highest_vibration_at_Γ_with_the_longitudinal_shift_in_cm⁻¹": 569}, "structure": {"cell": {"a": 12.409, "b": 5.747, "c": 7.144}, "sites": [["Ba", "4c", 0.1022, 0.25, 0.0775], ["Er", "4c", 0.2082, 0.25, 0.6178], ["Er", "4c", 0.4257, 0.25, 0.8998], ["Zn", "4c", 0.3506, 0.25, 0.3082], ["O", "4c", 0.3997, 0.25, 0.5761], ["O", "8d", 0.0666, 0.5003, 0.6607], ["O", "8d", 0.2245, -0.0004, 0.3585]], "relaxed_in": "revPBE", "starting_structure": "a measured one from the Crystallography Open Database"}, "notes_on_the_results": {"notes": ["Electronic permittivity ε∞, with the ions held: 4.52 along a, 4.50 along b and 4.43 along c, with a mean of 4.48. Well below the gap and above the vibrations, the mean gives a refractive index of 2.117, and the birefringence is 0.021.", "Born charges in e, as means over directions, with their range over an element's sites: Ba +2.81, Er +3.66 to +3.82, Zn +2.09, O −2.50 to −2.44.", "Static permittivity, with the ions free and the cell held: 22.6 along a, 27.2 along b and 23.2 along c, with a mean of 24.3. Of the 19.8 that the ions add to the mean, 2.31 comes from the vibration at 246 cm⁻¹ (kinetic energy 74% O, 14% Er and 11% Zn), 2.27 from that at 189 cm⁻¹ (74% O and 26% Zn) and 1.91 from that at 85 cm⁻¹ (48% Ba, 34% O and 16% Er). The lowest vibration that adds 0.1 or more is at 62 cm⁻¹ (67% Ba and 28% Er), and adds 0.34. The polar vibrations' mean frequency, weighted by what each adds and taken over inverse squares, is 135 cm⁻¹.", "Optical vibrations at Γ, without the longitudinal shift, run from 45 to 569 cm⁻¹, and number 105. The lowest one's kinetic energy is 53% Er, 21% O and 18% Ba, and the highest one's 99% O. With the field that a long polar wave brings, the polar vibrations reach 568 cm⁻¹ at most, so the highest frequency is still the 569 of one that isn't polar."]}, "run_times": {"this_calculation": ["Our DFT code, revPBE DFPT Γ-point phonons, permittivity and Born charges with their ground state (36 atoms, 16 k-points, 72-point k-mesh for the field's response in a reduced basis): 13 min on 16 vCPUs (AMD EPYC)."]}}